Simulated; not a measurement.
{"property": "how strain changes a point defect's energies", "host": "B2 RuAl", "formula": "RuAl", "defect": "Pt on a site of Ru", "symbol": "Pt_Ru", "method": "Plane-wave PAW DFT, in a supercell of 128 sites with 6×6×6 k-points, Methfessel–Paxton smearing of 0.2 eV and the defect's own symmetry, at 0 K and without vibrations, dispersion or spin–orbit coupling. It started on that site and was rattled and relaxed, and no other site was searched. PBEsol relaxed the atoms to 0.005 eV/Å without strain, and to 0.01 at each strain of the series. r²SCAN and RPBE each moved the atoms again, without strain. Each method has its own lattice and elastic constants, and its cutoff's middle is 390 eV in PBEsol, 570 eV in r²SCAN and 390 eV in RPBE. Each relaxed cell was searched for lower electronic states of that symmetry. A strained one starts from the unstrained structure and magnetic order, so another form may come lower under strain. Dipoles come from the stress less the perfect supercell's, averaged over the defect's own symmetry.", "known_error": "On about 4×4×4 k-points the main method (PBEsol, or RPBE in Fe, Co and Ni) missed 63 measured volumes of solutes and vacancies in elemental metals by just over 25% of their mean size on average, with every clear sign right, which narrowly fails a mark that was set beforehand. It was worst in iron and for both vacancies that were checked, whose contractions came out about twice the measured ones. No compound was checked. The series' departures from straight lines depend on the k-mesh, and are unsure.", "definitions": "Strain and stress are positive in tension. The conventional cell's a lies along x and its b in the plane of x and y, and tensors are listed as xx, yy, zz, yz, xz and xy. The elastic dipole is minus the formation energy's slope in the strain, with the atoms' chemical potentials fixed. The relaxation volume is that energy's slope in the pressure, where 1 Å³ is 6.24 meV/GPa. It's the crystal's change of volume at a fixed number of sites. An atom's listed neighbours are only its nearest, and may leave out bonds that are over about a tenth longer. Under biaxial strain the crystal is a film on the named plane with a free face, and under uniaxial stress a bar along the named direction with free sides, both by linear elasticity.", "notes": [], "host_crystal": {"space_group": "Pm-3m", "a_b_c_Å": {"PBEsol": [2.976, 2.976, 2.976], "r²SCAN": [2.983, 2.983, 2.983], "RPBE": [3.021, 3.021, 3.021]}, "volume_per_atom_Å3": {"PBEsol": 13.18, "r²SCAN": 13.27, "RPBE": 13.79}, "bulk_modulus_GPa": {"PBEsol": 219, "r²SCAN": 221, "RPBE": 194}, "elastic_constants_in_PBEsol_GPa": {"C11": 337, "C12": 160, "C44": 136}}, "structure_in_PBEsol": {"point_group_within_0.04_Å": "m-3m", "in_words": "One Pt has 8 Al at 2.62 Å, and lies on a site of Ru, which in the perfect crystal has 8 neighbours at a mean 2.58 Å.", "nearest_atoms_Å": ["Pt 0.00 0.00 0.00", "Al 1.51 1.51 1.51", "Al -1.51 1.51 1.51", "Al -1.51 -1.51 1.51", "Al 1.51 1.51 -1.51", "Al -1.51 1.51 -1.51", "Al 1.51 -1.51 1.51", "Al -1.51 -1.51 -1.51", "Al 1.51 -1.51 -1.51"]}, "Bader_charges_and_volumes_in_PBEsol": "Pt -2.15 e and 22.7 Å³; the perfect host's Al +1.95 e and 5.3 Å³; the perfect host's Ru -1.95 e and 21.1 Å³", "elastic_dipole_eV": {"PBEsol": [1.3, 1.3, 1.3, 0.0, 0.0, 0.0], "r²SCAN": [1.3, 1.3, 1.3, 0.0, 0.0, 0.0], "RPBE": [1.3, 1.3, 1.3, 0.0, 0.0, 0.0]}, "relaxation_volume_Å3": {"PBEsol": 1.0, "r²SCAN": 1.0, "RPBE": 1.1}, "slopes_of_the_formation_energy": {"meV_per_%_of_biaxial_strain": {"(0 0 1)": {"PBEsol": -14, "r²SCAN": -14, "RPBE": -14}}, "meV_per_%_of_strain_under_uniaxial_stress": {"[1 0 0]": {"PBEsol": -5, "r²SCAN": -5, "RPBE": -5}}}, "agreement_of_the_methods": "Each of the defect's volumes and slopes has 3 methods. Of the 2 that aren't close to zero, they agree on every sign, and their range is a median 7% of the largest size.", "series_in_PBEsol": {"hydrostatic_pressure": {"volume_change_%": [-1.5, 0.0, 1.5], "pressure_GPa": [3.41, 0.0, -3.17], "defect": {"change_in_formation_energy_meV": [21, 0, -20], "mean_distance_from_Pt_to_its_8_nearest_Al_Å": [2.608, 2.621, 2.634]}}, "biaxial_strain_on_(0 0 1)": {"strain_%": [-2.0, -1.0, 0.0, 1.0, 2.0], "stress_GPa": [-7.35, -3.56, 0.0, 3.35, 6.53], "volume_change_per_unit_strain": 1.05, "defect": {"change_in_formation_energy_meV": [41, 17, 0, -10, -13], "mean_distance_from_Pt_to_its_8_nearest_Al_Å": [2.601, 2.611, 2.621, 2.63, 2.64]}}, "uniaxial_stress_along_[1 0 0]": {"strain_%": [-1.0, 0.0, 1.0], "stress_GPa": [-2.4, 0.0, 2.28], "volume_change_per_unit_strain": 0.36, "defect": {"change_in_formation_energy_meV": [6, 0, -3], "mean_distance_from_Pt_to_its_8_nearest_Al_Å": [2.618, 2.621, 2.624]}}}, "run_times": ["PBEsol relaxation, in the DFT code (128 atoms): 41 s on 32 vCPUs (Intel Xeon).", "PBEsol relaxation and search for lower states of the perfect supercell, in the DFT code (128 atoms): 69 s on 32 vCPUs (AMD EPYC).", "PBEsol relaxation and search for lower states, in the DFT code (128 atoms): 238 s on 32 vCPUs (AMD EPYC).", "PBEsol relaxations and searches for lower states under strain of the perfect supercell, in the DFT code, 3 runs (128 atoms): 167 to 805 s each on 32 vCPUs (AMD EPYC).", "PBEsol relaxations and searches for lower states under strain, in the DFT code, 3 runs (128 atoms): 429 to 1,173 s each on 32 vCPUs (AMD EPYC).", "r²SCAN relaxation and search for lower states of the perfect supercell, in the DFT code (128 atoms): 201 s on 32 vCPUs (AMD EPYC).", "r²SCAN relaxation and search for lower states, in the DFT code (128 atoms): 690 s on 32 vCPUs (Intel Xeon).", "RPBE relaxation and search for lower states of the perfect supercell, in the DFT code (128 atoms): 80 s on 32 vCPUs (AMD EPYC).", "RPBE relaxation and search for lower states, in the DFT code (128 atoms): 314 s on 32 vCPUs (Intel Xeon)."]}